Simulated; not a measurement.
{"formula": "Sr2ZnSi2O7", "space_group": "P-42_1m", "property": "point defect", "of": {"defect": "La on Sr's site"}, "method": {"name": "DD-RSH-CAM supercell at one k-point, with the atoms held where r²SCAN left them after a search in PBEsol, and corrected for its size", "program": "VASP 6.6.1, with our DFT code for the band gap and the permittivities, and pydefect 0.10.1 for the correction", "known_error": "Seventeen donors' levels were 0.19 eV from measured ones on average, but the six deeper than 0.1 eV were 0.4 off and the worst 1.7."}, "notes": ["Charges from +1 to −1 were calculated, in a supercell of 48 atoms whose images lie 9.5 Å apart. There, at one mean-value k-point, away from Γ, VASP relaxed eleven defect structures with PBEsol, and then, with r²SCAN, the best at each charge that the defect held. A relaxation stops, often at its first step in the second functional, once it is predicted to gain under 4 meV more in the first or 8 meV in the second, and that gain is counted. One that runs out of steps may have up to 50 meV left. The size correction (after Kumagai and Oba) uses a static permittivity of 6.9 to 8.8 by axis.", "VASP then ran DD-RSH-CAM on three of the defect's structures and on the perfect cell, with the atoms held. Those are the states that were stable in r²SCAN or might become so, with any other spin that lay lowest in PBEsol but that neither of the two could hold, and the hybrid hasn't tested any other charge. The valence-band top is the perfect cell's highest level, moved by r²SCAN's step from its k-point to the true top, and the gap of 8.2 eV is DD-RSH-CAM's by our DFT code. DD-RSH-CAM's share of exact exchange falls from 100% at short range to 35% at long range, which is the inverse of the crystal's electronic permittivity, and is half way between at 0.3 Å.", "This La has its usual valence at a charge of +1, so at −1 the last electrons may be trapped on the host's atoms beside it. Only the nearest neighbours are listed, so longer bonds may be left out.", "In our tests on nine oxides of Zn, Cd or main-group metals, DD-RSH-CAM's gap was always wider than the measured one, by 0.7 eV on average. So this gap may be too wide, and levels may lie nearer one edge or both than is given.", "The remaining notes are on the crystal's structure and ground state.", "The gap in r²SCAN is typically 20 to 30% too narrow, by our tests."], "caution": "Some of these results are doubtful; see the notes after them.", "values": {"host_band_gap_eV": 8.18, "stable_charges": null, "transition_levels": [{"charges": "+1/-1", "above_valence_band_eV": null, "below_conduction_band_eV": null}]}, "structure": {"cell": {"a": 8.002, "c": 5.169}, "sites": [["Sr", "4e", 0.1655, 0.6655, 0.4931], ["Zn", "2a", 0, 0, 0], ["Si", "4e", 0.3613, 0.8613, 0.0529], ["O", "2c", 0, 0.5, 0.8393], ["O", "4e", 0.3603, 0.8603, 0.7432], ["O", "8f", 0.0799, 0.1903, 0.8012]], "relaxed_in": "r²SCAN", "starting_structure": "a calculated one from the Materials Project"}, "ground_state": {"method": "r²SCAN", "program": "our DFT code", "energy_above_hull_meV_per_atom": 0, "magnetic_order": "none"}, "notes_on_the_results": {"notes": ["The study in r²SCAN has these doubts. At a charge of 0 the electron settles on La, whose empty 4f levels r²SCAN puts too low, so that charge's energy and levels aren't settled. The hybrid ran only on its structures, so a level beside a charge of 0 isn't settled here either.", "As the Fermi level rises through the gap, the defect's charge seems to go from +1 to −1. (+1/−1) isn't settled: at a charge of 0, the study in r²SCAN, with self-interaction taken out, traps its electron, and the hybrid binds it less than that study does, and by under 0.6 eV if at all, on a structure from that study. Whatever that state's energy, the charges +1 and −1 cross 7.81 eV above the valence-band top and 0.37 eV below the conduction-band bottom, so the donor level is at least that deep. The charge of −1 may not be stable at all, since the state at a charge of 0 may lie lower.", "Counting from the valence-band top, the study from r²SCAN's energies, in HSE06's gap of 5.8 eV, has (+1/0) at 4.62 eV. That puts (+1/0) 1.19 eV below HSE06's conduction-band bottom. That study's energy at a charge of 0 isn't plain r²SCAN's, whose self-interaction tends to spread a carrier. The trapped electron's energy is taken from its orbital, as calculated in the same structure without that carrier. Not all of that study's levels are settled.", "At a charge of +1, it has 8 O at 2.47 to 2.67 Å, where Sr had 8 O at 2.55 to 2.78 Å. At a charge of −1, it has 7 O at 2.45 to 2.90 Å, where Sr had 8 O at 2.55 to 2.78 Å (of which 1 O is now 3.02 Å away), and lies 0.3 Å off the site.", "With self-interaction taken out, the study in r²SCAN traps an electron 1.19 eV from the conduction-band bottom, at a charge of 0. Methods can differ by half an eV or more on such a carrier, even on one structure.", "Where La has a partly filled d or f shell, its levels are less sure, since its structures and spins come from semilocal functionals, and a hybrid too can misplace such a shell. At a charge of −1 the extra electrons spread widely from each of the search's usual starting structures that settled in PBEsol, whose conduction band lies too low. So four distorted starting structures were relaxed again at a k-point where that band lies 0.88 eV higher. The lowest structure that kept those electrons localised was relaxed in r²SCAN at the usual k-point, and kept them there too.", "These further numbers aren't settled. A state at a charge of 0 isn't counted, since a carrier is bound less than in r²SCAN with its self-interaction taken out. If it is counted, then by DD-RSH-CAM's own states, at +1, 0 and −1, the metastable (+1/0) lies 0.36 eV below the conduction-band bottom.", "No starting structure put a second electron into the first one's distortion, so a state with two may lie lower than any here, which would deepen its level or add one."]}, "run_times": {"this_property": ["Our DFT code, r²SCAN DFPT permittivity and Born charges with their ground state (24 atoms, 24 k-points, further k-points of its own for the field's response): 17 s on 16 vCPUs (AMD EPYC).", "Our DFT code, RPA@r²SCAN dielectric matrix at one q-point with its ground state (24 atoms, 2 k-points, 1,381 empty bands, 150 eV screening cutoff): 28 s on 16 vCPUs (AMD EPYC).", "Our DFT code, DD-RSH-CAM single point (24 atoms, 16 k-points): 37 s on 16 vCPUs (AMD EPYC).", "Our DFT code, r²SCAN single point (24 atoms, 24 k-points): 7 s on 4 vCPUs (AMD EPYC 9R45).", "Our DFT code, HSE06 single point (24 atoms, 16 k-points): 37 s on 16 vCPUs (Intel Xeon).", "Our DFT code, r²SCAN single point with band energies (24 atoms, 54 k-points, bands at 4 k-points): 20 s on 4 vCPUs (Intel Xeon).", "Our DFT code, r²SCAN DFPT Γ-point phonons, permittivity and Born charges with their ground state (24 atoms, 24 k-points, further k-points of its own for the field's response): 2.5 min on 4 vCPUs (Intel Xeon 6975P-C).", "pydefect, finite-size charge corrections, 16 runs: 2 to 3 s each on 4 vCPUs (AMD EPYC), summing to 38 s.", "Its runs, timed or not, include those on the perfect crystal, and the semilocal search for the defect's structures."]}}